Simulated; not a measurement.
{"formula": "Ba2Mg6In", "space_group": "C2/m", "property": "electric field gradients and quadrupole couplings", "method": {"name": "r²SCAN", "program": "dft", "known_error": "In our tests on 74 crystals, 83 quadrupole couplings of various elements lay typically 10% from the measured ones, and within 25% four times in five, though small ones can be far off."}, "notes": ["The gradients are for atoms at rest. Vzz is the tensor's principal value of largest size. A coupling is the size of eQVzz/h, for the isotope's tabulated quadrupole moment Q (Stone, IAEA, INDC(NDS)-0833, 2021). A site's number counts its element's sites in the structure's order.", "Spin–orbit coupling is left out, which can move the gradients at and beside In. In our tests it moved some heavy elements' by next to nothing, and Bi's in Bi₂Se₃ by over half."], "caution": "Some of these results are doubtful; see the notes after them.", "values": {"sites": {"Ba": {"Vzz_1e21_V_per_m2": -3.57, "asymmetry": 0.93, "isotope": "137Ba", "quadrupole_coupling_size_MHz": 20.4, "highest_NQR_line_MHz": 11.6}, "Mg1": {"Vzz_1e21_V_per_m2": 0.59, "asymmetry": 0.38, "isotope": "25Mg", "quadrupole_coupling_size_MHz": 2.81, "highest_NQR_line_MHz": 0.822}, "Mg2": {"Vzz_1e21_V_per_m2": -0.8, "asymmetry": 0.77, "isotope": "25Mg", "quadrupole_coupling_size_MHz": 3.83, "highest_NQR_line_MHz": 1.05}, "In": {"Vzz_1e21_V_per_m2": -8.65, "asymmetry": 0.56, "Vzz_axis": "at 32° to its shortest bond (to Mg)", "isotope": "115In", "quadrupole_coupling_size_MHz": 161, "highest_NQR_line_MHz": 26.2}}}, "structure": {"cell": {"a": 10.727, "b": 6.942, "c": 7.405, "beta": 96.68}, "sites": [["Ba", "4i", 0.3414, 0, 0.1161], ["Mg", "4i", 0.1295, 0, 0.6769], ["Mg", "8j", 0.1152, 0.2735, 0.3676], ["In", "2a", 0, 0, 0]], "relaxed_in": "r²SCAN", "starting_structure": "a calculated one from the Alexandria database"}, "ground_state": {"method": "r²SCAN", "program": "dft", "energy_above_hull_meV_per_atom": 68, "magnetic_order": "none"}, "notes_on_the_results": {"notes": ["By Löwdin's projections, In's p orbital along the axis of Vzz holds 1.09 electrons, and the two across it 1.05 each on average. These counts move charge from anions to cations, so they compare only between sites with like neighbours, and to about 0.03 electron. In our tests an imbalance of under 0.2 electron followed the gradient poorly.", "At Ba, Mg1 and Mg2, a coarser mesh of k-points may change the gradient by up to a quarter, or by 0.04 × 10²¹ V/m² where it is small.", "Where the asymmetry is near 1, Vzz's sign and axis say little."]}, "run_times": {"this_property": ["r²SCAN single point with electric field gradients, 2 runs (9 atoms): 9 s (700 k-points) and 26 s (1,521 k-points) on 16 vCPUs (AMD EPYC).", "r²SCAN single point (9 atoms, 384 k-points): 15 s on 16 vCPUs (AMD EPYC).", "Together these used 13 vCPU-minutes."]}}